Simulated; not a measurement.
{"formula": "La5AgAu4", "space_group": "P4/mmm", "property": "orbital make-up of the electronic states", "method": {"name": "r²SCAN, with Löwdin's projections of the states", "program": "our DFT code", "known_error": "In our tests on 61 crystals, our DFT code and VASP agreed within 0.05 eV on a centre and 1 point on a share nine times in ten, but another choice of orbitals often changes a share by 10 to 60% of itself, and typically moves a centre by 0.1 eV, or by 0.3 for an early metal's d and 0.7 for a metal's p."}, "notes": ["Our DFT code projects the states on free atoms' orbitals, made orthogonal by Löwdin's method, and our own script averages over energy, so counts and shares are approximate.", "A shell's centre is the mean energy of the middle 80% of its filled states, over all its element's atoms, and its marks are the means around their 10% and 90% points. Its count includes its share of the bonds, so a formally empty shell has one too.", "Energies are from the Fermi level, and states are counted down to −12 eV, or −17 for La 5d. A shell may have gaps between its marks, so its centre is a mean and needn't be a level. Weight in a distant band can pull a mark far out, and the centre too.", "Densities of states are of both spins, and are converged to about 5%, except beside narrow peaks and in dips. Those at the Fermi level are averaged over about 0.1 eV, so beside a steep edge they take in its tail.", "The rest of the states lies in shells that aren't named, such as most elements' outer s, or in no orbital, as between the atoms. Most metals' empty p shells aren't projected on, so their neighbours' counts and shares take in part of that weight.", "The d shell of La is wide enough to take in part of the neighbours' states, so its weight in the filled states and at the Fermi level can be too high.", "The f shell of La is empty in the free atom, so its count is mixed in from other states, and its weight in the filled states and at the Fermi level depends much on the projection.", "These states are calculated without spin–orbit coupling, which would split Au 5d."], "values": {"filled_shells": {"La 5d": {"electrons_per_atom": 2.2, "centre_eV": -2.26, "lower_mark_eV": -5.3, "upper_mark_eV": -0.2}, "La 4f": {"electrons_per_atom": 0.2, "centre_eV": -1.95, "lower_mark_eV": -5.0, "upper_mark_eV": -0.1}, "Ag 4d": {"electrons_per_atom": 9.7, "centre_eV": -5.05, "lower_mark_eV": -5.3, "upper_mark_eV": -4.6}, "Au 5d": {"electrons_per_atom": 9.6, "centre_eV": -4.84, "lower_mark_eV": -5.3, "upper_mark_eV": -4.2}}, "states_at_the_fermi_level_per_eV_per_atom": 0.78, "mean_states_per_eV_per_atom_in_ranges_from_the_fermi_level": {"−1.5 to 0 eV": 0.62, "−0.3 to 0 eV": 0.84, "0 to 0.3 eV": 0.88, "0 to 1.5 eV": 1.37}, "shares_at_the_fermi_level_percent": {"La 5d": 65, "La 4f": 8, "Au 5d": 5, "Ag 4d": 1, "the rest": 21}, "states_at_the_fermi_level_per_eV_per_atom_of_its_element": {"La 5d": 1.01, "La 4f": 0.13, "Ag 4d": 0.065, "Au 5d": 0.092}}, "structure": {"cell": {"a": 3.775, "c": 18.975}, "sites": [["La", "1a", 0, 0, 0], ["La", "2g", 0, 0, 0.1988], ["La", "2g", 0, 0, 0.3964], ["Ag", "1d", 0.5, 0.5, 0.5], ["Au", "2h", 0.5, 0.5, 0.0997], ["Au", "2h", 0.5, 0.5, 0.3006]], "relaxed_in": "r²SCAN", "starting_structure": "a calculated one from the Alexandria database"}, "ground_state": {"method": "r²SCAN", "program": "our DFT code", "energy_above_hull_meV_per_atom": 51, "magnetic_order": "none"}, "notes_on_the_results": {"notes": ["Within 1.5 eV of the Fermi level the density of states, per eV and atom and averaged over about 0.1 eV, is highest (3.24) at the upper end of that range. Within 1.5 eV of the Fermi level it is lowest (0.23) at the lower end of that range."]}, "run_times": {"this_property": ["Our DFT code, r²SCAN single point with density of states (10 atoms, 300 k-points, 1,156-point k-mesh for the density of states): 28 s on 16 vCPUs (AMD EPYC)."]}}